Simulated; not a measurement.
{"formula": "CsCdAuS2", "space_group": "Cmme", "property": "the band gap as a Kohn–Sham gap plus an explicit derivative discontinuity", "method": {"name": "the GLLB-SC potential, starting from the crystal as relaxed in r²SCAN+rVV10", "program": "GPAW 26.7.0", "run_in": "GLLB-SC", "in_general": "Kuisma and colleagues' potential (2010) models exact exchange, and jumps when an electron is added. It runs self-consistently on the ground state's structure, in any antiferromagnetic order, without spin–orbit coupling. Against measured gaps (Tran and Blaha's list, 2017), at measured cells, ours err by 0.35 eV without bias for 29 common s–p semiconductors. They average 0.8 eV too high for 19 wide-gap insulators, and 0.9 too low for four copper(I) compounds. GPAW gives the levels and the discontinuity, and our own scripts find the band edges. Any check in JDFTx uses pseudopotentials from an atomic solver of our own, since it can't read GPAW's files."}, "structure": {"cell": {"a": 6.532, "b": 13.949, "c": 6.056}, "sites": [["Cs", "4g", 0, 0.25, 0.2713], ["Cd", "4a", 0.25, 0, 0], ["Au", "4d", 0, 0, 0.5], ["S", "8m", 0, 0.1103, 0.7869]], "relaxed_in": "r²SCAN+rVV10", "starting_structure": "a measured one from the Crystallography Open Database"}, "values": {"band_gap_in_GLLB-SC_in_eV": 4.0, "excess_of_the_least_direct_gap_over_the_band_gap_in_GLLB-SC_in_eV": 0.26}, "notes_on_the_results": {"notes": ["Band gap in GLLB-SC, by GPAW, on the structure that r²SCAN+rVV10 gave: 4.00 eV, indirect, from the zone-boundary point k = (0, 1, 0.5) to a point near k = (0, 0, 0.07). The least direct gap is 4.26 eV, at the zone-boundary point k = (0, 0, 0.5). Here k is in the reciprocal axes of the conventional cell.", "The Kohn–Sham levels lie 2.85 eV apart, and the derivative discontinuity raises the empty ones by 1.15 eV.", "Band gap in r²SCAN+rVV10 itself, by our DFT code in the ground state: 2.53 eV, indirect, from the zone-boundary point k = (0, 0, 0.5) to a point near k = (0, 0, 0.11)."]}, "run_times": {"this_calculation": ["GPAW, GLLB-SC ground state and band-edge search (10 atoms, 36 k-points): 3.9 min on 16 vCPUs (AMD EPYC)."]}}